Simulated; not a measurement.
{"formula": "KCaTaS4", "space_group": "P2_1/m", "property": "electric field gradients and quadrupole couplings", "method": {"name": "r²SCAN+rVV10", "program": "dft", "known_error": "In our tests on 74 crystals, 83 quadrupole couplings of various elements lay typically 10% from the measured ones, and within 25% four times in five, though small ones can be far off."}, "notes": ["The gradients are for atoms at rest. Vzz is the tensor's principal value of largest size. A coupling is the size of eQVzz/h, for the isotope's tabulated quadrupole moment Q (Stone, IAEA, INDC(NDS)-0833, 2021). A site's number counts its element's sites in the structure's order.", "Spin–orbit coupling is left out, which can move the gradients at and beside Ta. In our tests it moved some heavy elements' by next to nothing, and Bi's in Bi₂Se₃ by over half.", "The remaining notes are on the crystal's structure and ground state.", "The gap in r²SCAN+rVV10 is typically 20 to 30% too narrow, by our tests."], "caution": "Some of these results are doubtful; see the notes after them.", "structure": {"cell": {"a": 6.735, "b": 6.825, "c": 8.566, "beta": 107.56}, "sites": [["K", "2e", 0.2392, 0.25, 0.4387], ["Ca", "2e", 0.2766, 0.25, 0.9484], ["Ta", "2e", 0.727, 0.25, 0.8204], ["S", "2e", 0.9307, 0.25, 0.0824], ["S", "2e", 0.9282, 0.25, 0.6512], ["S", "4f", 0.4983, 0.007, 0.2224]], "relaxed_in": "r²SCAN+rVV10", "starting_structure": "a calculated one from the Alexandria database"}, "values": {"sites": {"K": {"Vzz_1e21_V_per_m2": -0.86, "asymmetry": 0.06, "Vzz_axis": "at 43° to its shortest bond (to S)", "isotope": "39K", "quadrupole_coupling_size_MHz": 1.26, "highest_NQR_line_MHz": 0.628}, "Ca": {"Vzz_1e21_V_per_m2": 1.98, "asymmetry": 0.44, "isotope": "43Ca", "quadrupole_coupling_size_MHz": 1.95, "highest_NQR_line_MHz": 0.409}, "Ta": {"Vzz_1e21_V_per_m2": -11.4, "asymmetry": 0.81, "isotope": "181Ta", "quadrupole_coupling_size_MHz": 876, "highest_NQR_line_MHz": 175}, "S1": {"Vzz_1e21_V_per_m2": -1.78, "asymmetry": 0.3, "isotope": "33S", "quadrupole_coupling_size_MHz": 2.99, "highest_NQR_line_MHz": 1.52}, "S2": {"Vzz_1e21_V_per_m2": 1.51, "asymmetry": 0.99, "isotope": "33S", "quadrupole_coupling_size_MHz": 2.53, "highest_NQR_line_MHz": 1.46}, "S3": {"Vzz_1e21_V_per_m2": -1.23, "asymmetry": 0.58, "isotope": "33S", "quadrupole_coupling_size_MHz": 2.06, "highest_NQR_line_MHz": 1.09}}}, "ground_state": {"method": "r²SCAN+rVV10", "program": "dft", "energy_above_hull_meV_per_atom": 36, "magnetic_order": "none"}, "notes_on_the_results": {"notes": ["Where the asymmetry is near 1, Vzz's sign and axis say little."]}, "run_times": {"this_property": ["r²SCAN+rVV10 single point with electric field gradients (14 atoms, 96 k-points): 13 s on 16 vCPUs (Intel Xeon)."]}}